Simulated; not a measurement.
{"formula": "SrNiIrO6", "space_group": "P312", "property": "magnetic ground state among collinear orders", "method": {"name": "r²SCAN+U (U = 2.4 eV on Ni)", "program": "dft", "known_error": "On oxides and halides with a U in our tests, it told rightly whether a magnet has a net moment or is an antiferromagnet in 158 of 184, missed measured ordered moments by 0.3 μB on average, and gave an order to 10 of 11 that really have none. Its competing phases and elements may have used one too. Put on one zero, their energies agreed within 0.13 meV per atom in nine of ten, but about one magnetic run in fifty ended in another state."}, "notes": ["The moments are spins alone, and a site's is that within a sphere whose radius is about 0.4 of its atom's shortest bond. That holds only a third to three quarters of a 4d or 5d ion's spin.", "The values with spin–orbit coupling rest on a further run, with no atom moved and the spins started along c. All the others leave it out.", "The magnetic orders were compared without spin–orbit coupling, which is strong on Ir, and can change which is lowest."], "caution": "Some of these results are doubtful; see the notes after them.", "structure": {"cell": {"a": 5.007, "c": 5.425}, "sites": [["Sr", "1a", 0, 0, 0], ["Ni", "1d", "1/3", "2/3", 0.5], ["Ir", "1f", "2/3", "1/3", 0.5], ["O", "6l", 0.3677, -0.0084, 0.6923]], "relaxed_in": "r²SCAN+U (U = 2.4 eV on Ni)", "starting_structure": "a calculated one from the Alexandria database"}, "values": {"magnetic_order": "antiferromagnetic", "kind_of_order_is_decided_in_this_method": true, "net_moment_μB_per_formula_unit": 0.0, "site_moments_μB": {"Ir": [1.05, -1.05], "O": [0.2, -0.2]}, "with_spin_orbit": {"sizes_of_spin_moments_μB": {"Ir": 0.96, "O": 0.18}}, "without_it_on_the_same_k_points": {"sizes_of_spin_moments_μB": {"Ir": 1.05, "O": 0.2}}, "list_of_orders": [{"order": "the ground state's order (spins opposed in 2/3 of the Ir–Ir pairs at 5.01 Å and half at 5.42 Å)", "energy_meV_per_magnetic_atom": -13.2}, {"order": "spins opposed in 2/3 of the Ir–Ir pairs at 5.01 Å and all at 5.42 Å", "energy_meV_per_magnetic_atom": -12.9}, {"order": "spins opposed in 2/3 of the Ir–Ir pairs at 5.01 Å and none at 5.42 Å", "energy_meV_per_magnetic_atom": -12.1}, {"order": "spins opposed in none of the Ir–Ir pairs at 5.01 Å and all at 5.42 Å", "energy_meV_per_magnetic_atom": -6.7}, {"order": "parallel spins", "energy_meV_per_magnetic_atom": 0}]}, "ground_state": {"method": "r²SCAN+U", "program": "dft", "energy_above_hull_meV_per_atom": 54}, "notes_on_the_results": {"notes": ["By their coarse meshes of k-points, the list's energies can be several meV off.", "Spins are opposed in 2/3 of the Ir–Ir pairs at 5.01 Å and in half at 5.43 Å.", "This is the lowest state found from six collinear starts. The list's distances and energies, per Ir, are from rougher runs with fewer k-points, on the structure relaxed from parallel spins. With the two compared states relaxed and with the full k-points, this state lies 14.0 meV per Ir below parallel spins. The list leaves out the state without moments, which lies at +445.", "In its magnetic order, a distortion shifts atoms by up to 0.01 Å, which is averaged out in the structure that is given.", "The crystal has moments on Ir, which has no U, and in our tests on such compounds the gap in r²SCAN+U was typically a third of HSE06's."]}}